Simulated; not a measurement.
{"formula": "Sc3Ga5O12", "space_group": "Ia-3d", "property": "point defect", "of": {"defect": "N on O's site"}, "method": {"name": "HSE06 supercell at one k-point, with the atoms held where r²SCAN left them after a search in PBEsol, and corrected for its size", "program": "VASP 6.6.1, with our DFT code for the band gap and the permittivities, and pydefect 0.10.1 for the correction"}, "notes": ["The remaining notes are on the crystal's structure and ground state.", "The gap in r²SCAN is typically 20 to 30% too narrow, by our tests."], "caution": "Some of these results are doubtful; see the notes after them.", "values": {"host_band_gap_eV": 5.45, "stable_charges": [3, 2, 1, -1], "further_charges_may_be_stable": true, "transition_levels": [{"charges": "+3/+2", "above_valence_band_eV": 1.01, "below_conduction_band_eV": 4.43}, {"charges": "+2/+1", "above_valence_band_eV": 1.71, "below_conduction_band_eV": 3.73}, {"charges": "+1/-1", "above_valence_band_eV": 2.29, "below_conduction_band_eV": 3.16}]}, "structure": {"cell": {"a": 11.95}, "sites": [["Sc", "24c", 0.125, 0, 0.25], ["Ga", "16a", 0, 0, 0], ["Ga", "24d", 0.375, 0, 0.25], ["O", "96h", 0.0242, 0.0596, 0.6519]], "relaxed_in": "r²SCAN", "starting_structure": "a calculated one from the Alexandria database"}, "ground_state": {"method": "r²SCAN", "program": "our DFT code", "energy_above_hull_meV_per_atom": 51, "magnetic_order": "none"}, "notes_on_the_results": {"notes": ["Charges from +3 to −1 were calculated, in a supercell of 80 atoms whose images lie 10.3 Å apart. There, at one mean-value k-point, away from Γ, VASP relaxed 16 defect structures with PBEsol, and then, with r²SCAN, the best at each charge that the defect held. A relaxation stops, often at its first step in the second functional, once it is predicted to gain under 4 meV more in the first or 8 meV in the second, and that gain is counted. One that runs out of steps may have up to 50 meV left. The size correction (after Kumagai and Oba) uses a static permittivity of 21.", "VASP then ran HSE06 on five of the defect's structures and on the perfect cell, with the atoms held. Those are the states that were stable in r²SCAN or might become so, and the hybrid hasn't tested any other charge. The valence-band top is the perfect cell's highest level, moved by r²SCAN's step from its k-point to the true top, and the gap of 5.4 eV is HSE06's by our DFT code.", "As the Fermi level rises through the gap, the defect's charge goes from +3 to +2, then +1, then −1. (+3/+2) lies 1.01 eV above the valence-band top and 4.43 eV below the conduction-band bottom. (+2/+1) lies 1.71 eV above the valence-band top and 3.73 eV below the conduction-band bottom. (+1/−1) lies 2.29 eV above the valence-band top and 3.16 eV below the conduction-band bottom. It takes more than one electron at once (negative U), and there the charge 0 lies 0.15 eV higher.", "Counting from the valence-band top, the study from r²SCAN's energies, in the same gap, has (+3/+2) at 1.06 eV; (+2/+1) at 1.67 eV; (+1/−1) at 2.16 eV.", "At a charge of −1, it has 2 Ga at 1.83 to 1.94 Å and 2 Sc at 2.15 Å, where O had 2 Ga at 1.83 to 1.97 Å and 2 Sc at 2.25 to 2.32 Å. At a charge of +1, it has 1 O at 1.53 Å, 2 Ga at 1.88 to 2.08 Å and 1 Sc at 2.17 Å, where O had 2 Ga at 1.83 to 1.97 Å and 2 Sc at 2.25 to 2.32 Å (of which 1 Sc is now 3.06 Å away), and lies 0.7 Å off the site. At a charge of +2, with one unpaired electron and 66% of the atoms' spin on one N, it has 1 O at 1.40 Å and 2 Ga at 1.91 to 2.08 Å, where O had 2 Ga at 1.83 to 1.97 Å and 2 Sc at 2.25 to 2.32 Å (of which 2 Sc are now 2.60 to 3.10 Å away), and lies 0.7 Å off the site, and one O atom has moved 0.9 Å towards the defect's site. At a charge of +3, with two unpaired electrons and 79% of the atoms' spin on one N and one O, it has 1 O at 1.30 Å and 1 Ga at 2.02 Å, where O had 2 Ga at 1.83 to 1.97 Å and 2 Sc at 2.25 to 2.32 Å (of which 2 Sc are now 2.54 to 3.19 Å away and 1 Ga is now 2.33 Å away), and lies 0.8 Å off the site, and one O atom has moved 0.9 Å towards the defect's site.", "At a charge of +3, HSE06 leaves a force of 2.3 eV/Å, net of any in the perfect cell, on an atom, so that state might gain up to some tenths of an eV by relaxing.", "No charge more positive than +3 was calculated, though it may reach one, so a level may be missing. Each charge's spin was chosen at a k-point that splits degenerate levels, and in PBEsol unless another came close there, so a higher one may be the true one. Only the nearest neighbours are listed, so longer bonds may be left out.", "HSE06 often makes so wide a gap too narrow, by a few tenths of an eV or, in the widest, by over 2 eV, so levels may lie further from one edge or both than is given, and one just inside the true gap may be missed."], "on_the_method": {"known_error": "Only two deep acceptors' levels were checked, which were 0.06 and 0.13 eV deeper than measured."}}, "run_times": {"this_property": ["Our DFT code, r²SCAN single point (80 atoms, 3×3×3 k-mesh): 19 s on 4 vCPUs (Intel Xeon 6975P-C).", "Our DFT code, HSE06 single point (80 atoms, 2×2×2 k-mesh): 4.2 min on 16 vCPUs (Intel Xeon).", "Our DFT code, r²SCAN single point with band energies (80 atoms, 3×3×3 k-mesh, bands at 4 k-points): 25 s on 4 vCPUs (Intel Xeon 6975P-C).", "Our DFT code, r²SCAN DFPT Γ-point phonons, permittivity and Born charges with their ground state (80 atoms, 3×3×3 k-mesh, further k-points of its own for the field's response): 11 s on one H100 GPU.", "pydefect, finite-size charge corrections, 21 runs: 2 to 3 s each on 4 vCPUs, summing to 47 s.", "Its runs, timed or not, include those on the perfect crystal, and the semilocal search for the defect's structures."]}}